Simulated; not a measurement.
{"formula": "FeNi8Pd3", "space_group": "Pm", "property": "electric field gradients and quadrupole couplings", "method": {"name": "r²SCAN", "program": "our DFT code", "known_error": "In our tests on 74 crystals, none a known magnet or with a U, 83 quadrupole couplings lay typically 10% from the measured ones, but small ones can be far off, and in four salts with nearly degenerate d orbitals Fe's Mössbauer splittings were mostly 1.6 to 3 times too large."}, "notes": ["The gradients are for atoms at rest. Vzz is the tensor's principal value of largest size. A coupling is the size of eQVzz/h, for the isotope's tabulated quadrupole moment Q (Stone, IAEA, INDC(NDS)-0833, 2021). A site's number counts its element's sites in the structure's order.", "The gradients are those of the magnetic state, whose order, uneven filling of the orbitals or slight distortion can give a site a gradient or an asymmetry that the structure's symmetry forbids. Where it makes a site's atoms differ, the largest is given. An NQR line leaves out the hyperfine field of that order, which would split it.", "The remaining notes are on the crystal's structure and ground state.", "r²SCAN puts the magnetic metals Cr, Fe and Co too low in energy beside many of their compounds, so one that has been made can seem unstable, most of all where that element is among its competing phases.", "r²SCAN can give a metal moments that are too large, or that the real one lacks, and can choose the wrong order."], "caution": "Some of these results are doubtful; see the notes after them.", "structure": {"cell": {"a": 6.208, "b": 2.625, "c": 8.766, "beta": 90.29}, "sites": [["Fe", "1a", 0, 0, 0], ["Ni", "1a", 0.0136, 0, 0.2903], ["Ni", "1a", 0.438, 0, 0.3333], ["Ni", "1a", 0.4722, 0, 0.9428], ["Ni", "1a", 0.929, 0, 0.6198], ["Ni", "1b", 0.1964, 0.5, 0.4822], ["Ni", "1b", 0.2713, 0.5, 0.1289], ["Ni", "1b", 0.7504, 0.5, 0.4316], ["Ni", "1b", 0.7632, 0.5, 0.8319], ["Pd", "1a", 0.5142, 0, 0.6288], ["Pd", "1b", 0.1917, 0.5, 0.7876], ["Pd", "1b", 0.6999, 0.5, 0.1424]], "relaxed_in": "r²SCAN", "starting_structure": "a calculated one from the Alexandria database"}, "values": {"sites": {"Fe": {"Vzz_1e21_V_per_m2": 1.47, "asymmetry": 0.83}, "Ni1": {"Vzz_1e21_V_per_m2": 1.43, "asymmetry": 0.57, "Vzz_axis": "towards a neighbouring Fe", "isotope": "61Ni", "quadrupole_coupling_size_MHz": 5.6, "highest_NQR_line_MHz": 2.95}, "Ni2": {"Vzz_1e21_V_per_m2": -1.03, "asymmetry": 0.57, "Vzz_axis": "at 34° to its shortest bond (to Ni)", "isotope": "61Ni", "quadrupole_coupling_size_MHz": 4.05, "highest_NQR_line_MHz": 2.13}, "Ni3": {"Vzz_1e21_V_per_m2": -1.24, "asymmetry": 0.03, "Vzz_axis": "at 71° to its shortest bond (to Ni)", "isotope": "61Ni", "quadrupole_coupling_size_MHz": 4.86, "highest_NQR_line_MHz": 2.43}, "Ni4": {"Vzz_1e21_V_per_m2": 1.86, "asymmetry": 0.26, "Vzz_axis": "along b (towards a neighbouring Ni)", "isotope": "61Ni", "quadrupole_coupling_size_MHz": 7.28, "highest_NQR_line_MHz": 3.68}, "Ni5": {"Vzz_1e21_V_per_m2": 0.7, "asymmetry": 0.43, "Vzz_axis": "at 34° to its shortest bond (to Ni)", "isotope": "61Ni", "quadrupole_coupling_size_MHz": 2.75, "highest_NQR_line_MHz": 1.42}, "Ni6": {"Vzz_1e21_V_per_m2": -2.13, "asymmetry": 0.12, "Vzz_axis": "at 70° to its shortest bond (to Fe)", "isotope": "61Ni", "quadrupole_coupling_size_MHz": 8.34, "highest_NQR_line_MHz": 4.18}, "Ni7": {"Vzz_1e21_V_per_m2": -0.37, "asymmetry": 0.46, "Vzz_axis": "at 60° to its shortest bond (to Ni)", "isotope": "61Ni", "quadrupole_coupling_size_MHz": 1.47, "highest_NQR_line_MHz": 0.76}, "Ni8": {"Vzz_1e21_V_per_m2": 1.46, "asymmetry": 0.54, "Vzz_axis": "along b (towards a neighbouring Ni)", "isotope": "61Ni", "quadrupole_coupling_size_MHz": 5.72, "highest_NQR_line_MHz": 2.99}, "Pd1": {"Vzz_1e21_V_per_m2": -0.97, "asymmetry": 0.63, "isotope": "105Pd", "quadrupole_coupling_size_MHz": 15.6, "highest_NQR_line_MHz": 4.38}, "Pd2": {"Vzz_1e21_V_per_m2": 0.88, "asymmetry": 0.33, "isotope": "105Pd", "quadrupole_coupling_size_MHz": 14.1, "highest_NQR_line_MHz": 4.15}, "Pd3": {"Vzz_1e21_V_per_m2": 2.11, "asymmetry": 0.27, "isotope": "105Pd", "quadrupole_coupling_size_MHz": 33.6, "highest_NQR_line_MHz": 9.95}}}, "ground_state": {"method": "r²SCAN", "program": "our DFT code", "energy_above_hull_meV_per_atom": 100, "magnetic_order": "ferromagnetic"}, "notes_on_the_results": {"notes": ["By Löwdin's projections, Ni4's d orbitals hold 8.80 electrons, and dxy + dx²−y² − (dxz + dyz)/2 − dz² is +0.06, with z along the axis of Vzz; Ni6's d orbitals hold 8.82 electrons, and dxy + dx²−y² − (dxz + dyz)/2 − dz² is −0.07, with z along the axis of Vzz; Ni8's d orbitals hold 8.81 electrons, and dxy + dx²−y² − (dxz + dyz)/2 − dz² is +0.05, with z along the axis of Vzz. These counts move charge from anions to cations, so they compare only between sites with like neighbours, and to about 0.03 electron. A positive imbalance makes Vzz more positive, but uneven p orbitals, which aren't counted, often outweigh it.", "The gradient at Pd1, Pd2 and Pd3 is what is left of large parts that cancel. In our repeats of gradients over 0.3 × 10²¹ V/m² that passed our other checks, our DFT code's and VASP's sizes differed by over a quarter at 3 of 36 sites of Pd and 12 of 55 of Pt.", "The gradient at Ni1, Ni2, Ni3, Ni4, Ni5, Ni6, Ni7 and Ni8 is less sure than the known error says. In our repeats of gradients over 0.3 × 10²¹ V/m² that passed our other checks, our DFT code's and VASP's sizes differed by over a quarter at 17 of 48 sites of Ni and 12 of 44 of Ir, against 4% of all others.", "At Fe, Pd1, Pd2 and Pd3, a coarser mesh of k-points may change the gradient by up to a quarter, or by 0.04 × 10²¹ V/m² where it is small.", "Where the asymmetry is near 1, Vzz's sign and axis say little."]}, "run_times": {"this_property": ["Our DFT code, r²SCAN single point with electric field gradients, 2 runs (12 atoms, spin-polarised): 5.4 min (600 k-points) and 10 min (1,200 k-points) on 16 vCPUs (Intel Xeon).", "Our DFT code, r²SCAN single point (12 atoms, 600 k-points, spin-polarised): 5.9 min on 16 vCPUs (Intel Xeon).", "Together these used 5.7 vCPU-hours."]}}